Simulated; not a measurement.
{"formula": "Ge3As2Te6", "space_group": "R-3m", "property": "orbital make-up of the electronic states", "method": {"name": "r²SCAN+rVV10, with Löwdin's projections of the states", "program": "our DFT code", "known_error": "In our tests on 61 crystals, our DFT code and VASP agreed within 0.05 eV on a centre and 1 point on a share nine times in ten, but another choice of orbitals often changes a share by 10 to 60% of itself, and typically moves a centre by 0.1 eV, or by 0.3 for an early metal's d and 0.7 for a metal's p."}, "notes": ["Our DFT code projects the states on free atoms' orbitals, made orthogonal by Löwdin's method, and our own script averages over energy, so counts and shares are approximate.", "A shell's centre is the mean energy of the middle 80% of its filled states, over all its element's atoms, and its marks are the means around their 10% and 90% points. Its count includes its share of the bonds, so a formally empty shell has one too.", "Energies are from the valence-band top, and states are counted down to −17 eV. A shell may have gaps between its marks, so its centre is a mean and needn't be a level. Weight in a distant band can pull a mark far out, and the centre too.", "The shares of the highest filled and the lowest empty state are means over any states that are degenerate with them. Those within 0.3 eV can differ, since a flatter band nearby can outweigh that state.", "The rest of the states lies in shells that aren't named, such as most elements' outer s, or in no orbital, as between the atoms.", "These states are calculated without spin–orbit coupling, which would split Te 5p, and could mix or swap the make-up of the band edges.", "The remaining notes are on the crystal's structure and ground state.", "The ground state's two gaps alone don't show whether spin–orbit coupling has inverted the bands.", "With spin–orbit coupling a gap in r²SCAN+rVV10 is usually too narrow, unless the bands are inverted, so it needn't be nearer the real one than the gap without."], "caution": "The crystal's structure or ground state is in some doubt; see the notes after the results.", "values": {"filled_shells": {"Ge 4s": {"electrons_per_atom": 1.9, "centre_eV": -7.57, "lower_mark_eV": -11.5, "upper_mark_eV": -1.3}, "Ge 4p": {"electrons_per_atom": 2.2, "centre_eV": -4.12, "lower_mark_eV": null, "upper_mark_eV": -1.6}, "As 4s": {"electrons_per_atom": 1.9, "centre_eV": -11.05, "lower_mark_eV": -13.9, "upper_mark_eV": -3.6}, "As 4p": {"electrons_per_atom": 3.0, "centre_eV": -4.37, "lower_mark_eV": -9.4, "upper_mark_eV": -2.2}, "Te 5s": {"electrons_per_atom": 1.8, "centre_eV": -11.47, "lower_mark_eV": -13.3, "upper_mark_eV": -6.8}, "Te 5p": {"electrons_per_atom": 4.1, "centre_eV": -3.1, "lower_mark_eV": -7.0, "upper_mark_eV": -0.9}}, "shares_within_0.3_eV_of_the_valence_band_top_percent": {"Te 5p": 66, "Ge 4s": 17, "Ge 4p": 6, "As 4p": 4, "As 4s": 2, "Te 5s": 2, "the rest": 3}, "shares_within_0.3_eV_of_the_conduction_band_bottom_percent": {"As 4p": 34, "Ge 4p": 32, "Te 5p": 25, "Te 5s": 5, "Ge 4s": 1, "the rest": 4}, "shares_of_the_highest_filled_state_percent": {"Te 5p": 49, "Ge 4s": 22, "Ge 4p": 10, "Te 5s": 7, "As 4p": 5, "As 4s": 3, "the rest": 4}, "shares_of_the_lowest_empty_state_percent": {"As 4p": 38, "Ge 4p": 36, "Te 5p": 15, "Te 5s": 8, "the rest": 3}}, "structure": {"cell": {"a": 4.131, "c": 60.533}, "sites": [["Ge", "3a", 0, 0, 0], ["Ge", "6c", 0, 0, 0.2755], ["As", "6c", 0, 0, 0.4498], ["Te", "6c", 0, 0, 0.0859], ["Te", "6c", 0, 0, 0.1916], ["Te", "6c", 0, 0, 0.362]], "relaxed_in": "r²SCAN+rVV10", "starting_structure": "a calculated one from the Materials Project"}, "ground_state": {"method": "r²SCAN+rVV10", "program": "our DFT code", "energy_above_hull_meV_per_atom": 33, "magnetic_order": "none"}, "notes_on_the_results": {"notes": ["Part of Ge 4p lies far down, among the s bands, which pull its lower mark down to −11.0 eV, so that isn't given as a value.", "The remaining notes are on the crystal's structure and ground state.", "In r²SCAN+rVV10, a gap as narrow as this crystal's is often half the real one, or less."]}, "run_times": {"this_property": ["Our DFT code, r²SCAN+rVV10 single point with density of states (11 atoms, 8×8×8 k-mesh, 16×16×16 k-mesh for the density of states): 67 s on 16 vCPUs (AMD EPYC)."]}}